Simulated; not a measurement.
{"material": "amorphous Y₂O₃", "defect": "Be in place of Y", "method": "These results are calculated by density functional theory, in the hybrid HSE06 unless a key names another functional. The film is modelled by 6 periodic cells, with no surface, which were chosen from 12 for a low energy and a wide gap. First the learned potential PET-MAD-S 1.6 quenched them from the melt at about 600 K/ps, with springs to keep hot anions from pairing. r²SCAN then aged each by keeping whichever of over 100 local disturbances lowered it, and r²SCAN+rVV10 relaxed it to zero stress. Plain r²SCAN then relaxed its atoms once more. Each site is a random Y atom of a cell. The film only relaxes about the defect, and isn't melted or annealed with it, so an impurity that was there during growth may be bonded otherwise. Our plane-wave PAW DFT code relaxed each charge at fixed volume and spin, first in r²SCAN (500 eV) from distorted starts and from the neighbouring charges' structures, and then in HSE06 (450 eV) from the best of those, at the k-point (¼, ¼, ¼), with Γ too for the band edges. Spin–orbit coupling and zero-point motion are left out. Charged cells have Kumagai and Oba's correction, and vertical levels that of Gake et al., both in our own code, with the film's dielectric constants from perturbation theory in r²SCAN, at Γ in one to three of its cells.", "known_error": "In our tests, mostly on vacancies, H and main-group guests in oxides and nitrides, a site's thermodynamic level in HSE06 moved by 0.05 eV in VASP at the same structures (root mean square), by 0.2 in a cell four times as large, and by 0.2 with 60% more starts, which moved a mean of six sites by 0.1. Most hardly moved, and a few by 1 eV or more. Those starts moved HSE06's vertical levels by 0.4 eV, and formation energies in both HSE06 and r²SCAN by 0.2, apart from two sites in Si₃N₄. Where we compared them, HSE06's gaps of such cells lay from about 1.5 eV under measured ones (SiO₂ and AlN) to about 1 over (Nb₂O₅), so whether a level near an edge is in a real film's gap isn't settled.", "check_against_measurements": "In HSE06, eleven vertical levels in amorphous oxides were 0.9 eV from measured absorption, photoemission and detrapping energies (root mean square), which misses our bar of 0.6, though an absorption also has the attraction that these leave out. The error in a change was 1.2 eV, against 2.1 for predicting none. HSE06's thermodynamic levels in two silicate glasses failed against redox potentials in melts: under 80% of pairs were in order, and changes were worse than predicting none. A melt compensates each charge and these cells don't, and the errors follow the defect's charge, by about 1 eV for each unit.", "definitions": "A level is the Fermi level at which two relaxed charges are equal in energy, whatever barrier lies between them. A vertical level keeps the atoms of its first charge, and has no attraction between electron and hole. Each method's edges are its own highest filled and lowest empty levels of the same cell with nothing added. They can be tail states, and they and the film's own traps can lie on the miscoordinated atoms that a fast quench leaves. U is the level at which a charge gains an electron less that at which it loses one. It is given only at sites where every carrier is on or beside the defect, and the spin on the Be changes in both steps with no bond between anions made or broken, so its mean needn't be the difference of the mean levels. A carrier counts as spread if under about half of it lies in a sphere of 15 atoms' volume. So small a cell can't hold a shallow, hydrogen-like state. A state with no unpaired electron is spin-restricted. Each method has its own state of each charge, which is the lowest that it found, except that one with a spread carrier has to be 0.7 eV lower to count, and one with a carrier trapped elsewhere 0.5 eV. Charges that weren't tried can be lower, as the film itself can trap further carriers. A bond is any contact within 0.45 Å of the covalent radii's sum that no third atom bridges at over 80°. Formation energies have the Fermi level at the method's own valence edge, and exchange atoms with hcp Be and hcp Y. They leave out what the glass itself gained, where undoing the defect shows a gain. If the Be held all the change, its formal valence would be the charge plus 3. An atom's spin or share is that in its Voronoi cell.", "charges_tried": ["0", "−1"], "site": "2 of 6", "place_angstrom": [4.47, 7.55, 8.27], "bonds_of_the_Y_that_was_there_in_r2scan": "O at 2.21, O at 2.24, O at 2.33, O at 2.36, O at 2.36, O at 2.36, O at 2.70 Å", "the_host_cells_atoms_by_number_of_bonds_in_r2scan": {"O": {"3": 4, "4": 47, "5": 11, "6": 1}, "Y": {"5": 3, "6": 27, "7": 12}}, "structure_before_relaxing_made_from_the_r2scan_host": {"lattice_angstrom": [[11.455, 0.092, 0.089], [0.092, 11.572, -0.126], [0.09, -0.124, 11.455]], "positions_angstrom": {"O1": [4.15, 7.59, 1.45], "O2": [3.32, 0.15, 6.39], "O3": [8.5, 4.75, 6.51], "O4": [3.83, 10.41, 1.2], "O5": [8.92, -0.12, 9.25], "O6": [6.04, 8.79, 7.03], "O7": [9.26, 0.54, 0.74], "O8": [3.21, 8.21, 4.24], "O9": [7.37, 13.41, 3.68], "O10": [1.26, 9.61, 11.35], "O11": [6.5, 11.57, 6.21], "O12": [5.16, 11.05, 3.72], "O13": [8.3, 5.73, 9.24], "O14": [3.01, 2.7, 5.67], "O15": [9.29, 10.28, 6.3], "O16": [1.17, 6.9, 1.52], "O17": [6.45, 7.54, 3.89], "O18": [9.6, 9.3, 11.13], "O19": [0.4, 8.62, 5.49], "O20": [8.01, 2.88, 9.54], "O21": [9.29, 7.41, 6.0], "O22": [3.98, 9.68, 9.86], "O23": [5.86, 2.96, 6.08], "O24": [5.26, 3.22, 8.71], "O25": [3.63, 4.9, 2.21], "O26": [6.92, 2.19, 1.05], "O27": [11.32, 3.53, 6.54], "O28": [2.97, 9.13, 7.36], "O29": [8.6, 8.38, 8.49], "O30": [8.04, 9.95, 3.77], "O31": [5.69, 5.8, 7.68], "O32": [11.65, 6.33, 7.05], "O33": [6.07, 7.44, 9.97], "O34": [3.59, 5.32, 4.93], "O35": [9.76, 6.69, 3.42], "O36": [2.46, 3.6, 8.33], "O37": [0.7, 0.8, 0.2], "O38": [7.3, 8.3, 1.05], "O39": [4.67, 4.47, 11.12], "O40": [4.44, 2.32, 3.11], "O41": [-0.59, 4.27, 9.55], "O42": [10.25, 3.59, 0.99], "O43": [6.17, 0.18, 9.04], "O44": [7.22, 5.12, 11.94], "O45": [0.8, 5.19, 4.1], "O46": [1.7, 10.59, 3.31], "O47": [2.89, 6.92, 9.91], "O48": [2.9, 0.8, 9.14], "O49": [0.15, 7.43, 9.55], "O50": [6.61, 10.89, 0.46], "O51": [6.46, 4.93, 3.2], "O52": [9.55, 3.8, 3.85], "O53": [9.9, 0.8, 3.59], "O54": [0.5, 0.48, 5.97], "O55": [8.9, 1.73, 6.65], "O56": [0.16, 10.06, 8.44], "O57": [1.88, 4.11, 11.0], "O58": [9.65, 6.49, 0.62], "O59": [10.59, 9.57, 2.28], "O60": [4.03, 1.57, 0.29], "O61": [0.95, 2.18, 3.07], "O62": [2.92, 6.2, 7.37], "O63": [-0.2, 1.56, 8.88], "Y64": [9.75, 3.48, 7.99], "Y65": [6.03, 9.42, 4.78], "Y66": [4.6, 6.49, 3.45], "Y67": [7.4, 3.78, 4.8], "Y68": [0.33, 2.67, 10.79], "Y69": [7.76, 6.56, 2.3], "Y70": [6.23, 4.97, 9.73], "Y71": [1.9, -1.37, 5.56], "Y72": [1.86, 8.81, 9.34], "Y73": [5.47, 3.79, 1.54], "Y74": [1.27, 5.49, 8.82], "Y75": [7.63, 10.21, 7.83], "Y76": [5.14, 0.53, 1.92], "Y77": [10.67, 8.26, 7.6], "Y78": [8.28, 7.58, 10.51], "Y79": [7.5, 0.82, 10.76], "Y80": [4.35, 10.89, 8.0], "Y81": [6.79, 1.95, 7.79], "Y82": [10.51, 11.75, 7.42], "Y83": [4.1, 4.32, 6.89], "Y84": [-0.35, 5.28, 2.22], "Y85": [9.95, 8.81, 4.38], "Y86": [8.99, 4.65, -0.48], "Y87": [1.83, 1.78, 7.3], "Y88": [1.93, 6.74, 5.53], "Y89": [11.24, 8.05, 11.92], "Y90": [11.06, 2.31, 4.8], "Y91": [2.95, 5.94, 0.39], "Y92": [11.67, 0.2, 2.39], "Y93": [2.51, 8.91, 2.22], "Y94": [10.78, 11.05, 10.46], "Y95": [3.64, 2.83, 10.08], "Y96": [8.29, 11.86, 4.87], "Y97": [7.64, 6.74, 7.28], "Y98": [2.63, 3.6, 3.69], "Y99": [5.28, 8.99, 0.15], "Y100": [8.83, 2.24, 2.2], "Y101": [10.34, 5.51, 5.44], "Y102": [4.73, 1.3, 5.06], "Y103": [2.81, -0.21, 11.18], "Y104": [8.48, 10.14, 1.53], "Be105": [4.47, 7.55, 8.27]}}, "gap_in_hse06_ev": 5.22, "gap_in_r2scan_ev": 4.22, "levels": [{"charges": "0/−1", "above_valence_edge_in_hse06_ev": 0.96, "below_conduction_edge_in_hse06_ev": 4.26, "above_valence_edge_in_r2scan_ev": 0.37, "notes_on_hse06": ["Here the spin changes on the atoms beside the Be, and hardly on the Be itself."]}], "vertical_levels": [{"from_charge": "0", "to_charge": "−1", "above_valence_edge_in_hse06_ev": 2.57, "below_conduction_edge_in_hse06_ev": 2.65}], "states_in_hse06": [{"charge": "0", "unpaired_electrons": 1, "carriers": "on or beside the defect", "lowest_of_the_charges_tried_at_fermi_levels": "below 0.96 eV", "formation_energy_in_r2scan_ev": 4.69, "bonds_of_the_added_Be": "O at 1.61, O at 1.62, O at 1.67, O at 1.90 Å", "atoms_with_most_spin": [{"atom": "O47", "spin": 0.81, "from_the_added_atom_angstrom": 1.9, "bonds": "Be at 1.90, Y at 2.33, Y at 2.37, Y at 2.60 Å"}, {"atom": "O33", "spin": 0.1, "from_the_added_atom_angstrom": 3.3, "bonds": "Y at 2.17, Y at 2.19, Y at 2.26, Y at 2.97 Å"}], "other_minima": [{"uncorrected_energy_over_this_in_hse06_ev": 0.11, "unpaired_electrons": 1}, {"uncorrected_energy_over_this_in_hse06_ev": 0.24, "unpaired_electrons": 1, "carriers": "some trapped elsewhere in the film"}], "unpaired_electrons_tried_in_either_method": [1], "starts": {"HSE06": 4, "r²SCAN": 10}, "largest_force_ev_per_angstrom": 0.031, "relaxed_positions_of_atoms_that_moved_over_0.15_angstrom": {"O1": [3.96, 7.59, 1.28], "O2": [3.41, -0.19, 6.45], "O3": [8.11, 5.11, 6.33], "O5": [9.13, -0.16, 9.42], "O6": [6.3, 9.05, 6.9], "O8": [2.96, 8.08, 4.11], "O10": [1.4, 9.34, 11.36], "O11": [6.61, 11.7, 6.19], "O13": [8.0, 5.61, 9.19], "O14": [3.03, 2.54, 5.68], "O15": [9.51, 10.59, 6.49], "O16": [1.06, 6.72, 1.68], "O17": [6.26, 7.64, 3.71], "O18": [9.73, 9.14, 11.12], "O20": [8.0, 2.65, 9.47], "O21": [9.07, 7.74, 5.89], "O24": [5.22, 3.48, 8.69], "O26": [7.32, 2.69, 0.8], "O27": [10.89, 3.99, 6.81], "O28": [3.32, 8.54, 7.34], "O30": [8.24, 10.11, 3.75], "O31": [5.26, 6.21, 7.5], "O32": [11.42, 6.6, 7.15], "O33": [6.22, 7.72, 9.94], "O36": [2.38, 3.41, 8.24], "O37": [0.82, 0.7, 0.4], "O39": [4.5, 4.48, 11.12], "O41": [-0.93, 4.0, 9.6], "O43": [6.32, 0.06, 9.08], "O44": [6.98, 5.4, 11.85], "O45": [0.57, 5.09, 4.33], "O47": [3.78, 6.82, 9.63], "O48": [3.32, 0.7, 9.11], "O49": [1.05, 6.69, 10.16], "O50": [6.69, 11.03, 0.61], "O51": [6.33, 4.97, 3.13], "O52": [9.43, 3.96, 3.9], "O53": [10.06, 1.06, 3.81], "O54": [0.36, 0.94, 6.17], "O55": [8.71, 2.01, 6.77], "O56": [0.42, 9.68, 8.63], "O57": [1.81, 3.87, 10.92], "O58": [9.55, 6.36, 0.6], "O59": [10.74, 9.61, 2.24], "O61": [0.96, 2.37, 3.15], "O62": [2.64, 6.04, 7.5], "O63": [0.27, 1.11, 9.21], "Y64": [9.1, 3.96, 8.01], "Y65": [6.32, 9.5, 4.71], "Y66": [4.43, 6.53, 3.35], "Y67": [7.23, 3.82, 4.73], "Y68": [0.2, 2.54, 10.91], "Y70": [5.76, 5.53, 9.72], "Y71": [2.2, -1.71, 5.39], "Y72": [2.12, 8.44, 9.34], "Y74": [0.84, 5.02, 8.56], "Y75": [7.82, 10.3, 7.9], "Y77": [10.6, 8.6, 7.38], "Y79": [7.66, 0.82, 10.8], "Y80": [4.59, 10.4, 8.0], "Y81": [6.59, 1.93, 7.86], "Y82": [10.41, 12.31, 7.63], "Y84": [-0.51, 5.19, 2.33], "Y85": [10.07, 8.88, 4.2], "Y86": [8.59, 4.38, -0.34], "Y87": [2.08, 1.41, 7.41], "Y88": [1.76, 6.62, 5.53], "Y89": [11.3, 7.81, 11.89], "Y90": [11.14, 2.74, 4.99], "Y91": [2.68, 5.84, 0.3], "Y92": [11.78, 0.4, 2.6], "Y93": [2.37, 8.96, 2.02], "Y94": [11.05, 10.88, 10.51], "Y96": [8.45, 12.02, 4.97], "Y97": [7.33, 7.06, 7.27], "Y101": [10.04, 5.78, 5.48], "Be105": [3.9, 7.02, 7.74]}}, {"charge": "−1", "unpaired_electrons": 0, "lowest_of_the_charges_tried_at_fermi_levels": "above 0.96 eV", "formation_energy_in_r2scan_ev": 5.06, "correction_included_in_hse06_ev": 0.22, "bonds_of_the_added_Be": "O at 1.52, O at 1.54, O at 1.56 Å", "other_minima": [{"uncorrected_energy_over_this_in_hse06_ev": 0.06, "unpaired_electrons": 0}], "unpaired_electrons_tried_in_either_method": [0], "starts": {"HSE06": 2, "r²SCAN": 8}, "largest_force_ev_per_angstrom": 0.03, "relaxed_positions_of_atoms_that_moved_over_0.15_angstrom": {"O1": [3.99, 7.45, 1.35], "O2": [3.45, 0.03, 6.33], "O3": [8.25, 5.08, 6.37], "O4": [3.94, 10.2, 0.98], "O5": [9.15, -0.14, 9.36], "O6": [6.25, 9.0, 6.89], "O7": [9.51, 0.56, 0.8], "O8": [3.09, 8.21, 4.09], "O10": [1.43, 9.33, 11.23], "O11": [6.59, 11.69, 6.2], "O13": [8.17, 5.56, 9.19], "O15": [9.45, 10.51, 6.44], "O16": [1.12, 6.72, 1.64], "O17": [6.3, 7.61, 3.71], "O18": [9.77, 9.17, 11.13], "O19": [0.39, 8.75, 5.3], "O20": [8.01, 2.69, 9.45], "O21": [9.14, 7.64, 5.91], "O22": [3.89, 9.54, 9.68], "O24": [5.25, 3.38, 8.72], "O26": [7.41, 2.79, 0.77], "O27": [11.02, 3.92, 6.78], "O28": [2.83, 8.98, 7.0], "O29": [8.76, 8.39, 8.5], "O30": [8.19, 10.07, 3.74], "O31": [5.34, 6.02, 7.76], "O32": [11.62, 6.64, 7.09], "O33": [6.46, 7.65, 9.7], "O34": [3.47, 5.46, 5.06], "O37": [0.88, 0.66, 0.27], "O38": [7.27, 8.42, 0.93], "O39": [4.62, 4.29, 11.23], "O41": [-0.84, 4.0, 9.6], "O43": [6.33, 0.09, 9.1], "O44": [7.08, 5.51, 11.8], "O45": [0.57, 4.79, 4.17], "O46": [1.87, 10.7, 3.15], "O47": [3.98, 6.74, 10.01], "O48": [3.29, 0.67, 9.03], "O49": [0.94, 6.72, 10.09], "O50": [6.89, 11.34, 0.78], "O53": [10.04, 0.99, 3.78], "O54": [0.54, 0.65, 6.06], "O55": [8.82, 1.92, 6.75], "O56": [0.36, 9.75, 8.56], "O57": [1.87, 3.84, 10.91], "O59": [10.73, 9.61, 2.23], "O60": [4.1, 1.43, 0.24], "O62": [2.74, 6.29, 7.79], "O63": [0.3, 1.2, 9.07], "Y64": [9.22, 3.88, 8.0], "Y65": [6.25, 9.46, 4.69], "Y66": [4.45, 6.52, 3.39], "Y68": [0.25, 2.51, 10.88], "Y69": [7.66, 6.67, 2.22], "Y70": [5.94, 5.33, 9.86], "Y71": [1.91, -1.25, 5.38], "Y72": [2.08, 8.36, 9.15], "Y74": [0.9, 5.05, 8.57], "Y75": [7.78, 10.27, 7.92], "Y76": [4.99, 0.29, 1.92], "Y77": [10.6, 8.59, 7.32], "Y78": [8.4, 7.5, 10.53], "Y79": [7.72, 0.89, 10.79], "Y80": [4.49, 10.45, 7.8], "Y81": [6.63, 1.92, 7.85], "Y82": [10.5, 12.14, 7.54], "Y84": [-0.47, 5.2, 2.27], "Y85": [10.02, 8.83, 4.18], "Y86": [8.71, 4.42, -0.34], "Y87": [2.09, 1.52, 7.39], "Y88": [2.12, 7.13, 5.83], "Y89": [11.37, 7.83, 11.87], "Y90": [11.15, 2.66, 4.9], "Y91": [2.79, 5.78, 0.3], "Y92": [11.71, 0.34, 2.44], "Y94": [11.06, 10.86, 10.47], "Y96": [8.42, 11.98, 4.93], "Y97": [7.37, 7.01, 7.4], "Y99": [5.08, 8.56, -0.2], "Y101": [10.23, 5.73, 5.49], "Y103": [2.89, -0.36, 10.99], "Be105": [4.08, 6.55, 8.47]}}]}